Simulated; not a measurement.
{"formula": "TlLuTe2", "space_group": "R-3m", "property": "large polarons", "method": {"name": "r²SCAN+rVV10, by Fröhlich's model and Feynman's solution of it, from the band masses, the Born charges and the vibrations at Γ, with the response to a field in r²SCAN", "program": "dft", "known_error": "In our tests on six simple semiconductors and halides, the electrons' coupling lay within 20% of the value that follows from measurements in five (listed by Devreese, arXiv:cond-mat/0004497) and was half of it in CuCl (whose measured phonon we took from memory), and holes, edges of d or f bands and compounds of Pb, Bi or Po weren't tested."}, "notes": ["Spin–orbit coupling is left out. Where an edge is made of the levels of Tl or Te, other than s levels, it can change that carrier's mass severalfold, and the other values change with the mass.", "Masses are in electron masses, at the polar phonons' energy from each band edge, and α is the Fröhlich coupling. The model leaves out short-range forces, which can trap a carrier whatever its α.", "Here k is in the reciprocal vectors of the cell that is given.", "The remaining notes are on the crystal's structure and ground state.", "Without spin–orbit coupling, a narrow gap in r²SCAN+rVV10 of a compound of Sb, Te, Hg or Tl can be too wide as well as too narrow.", "With spin–orbit coupling a gap in r²SCAN+rVV10 is usually too narrow, so it needn't be nearer the real one than the gap without."], "caution": "Some of these results are doubtful; see the notes after them.", "values": {"electron_frohlich_coupling": 1.38, "electron_polaron_binding_meV": 22, "electron_polaron_mass_m_e": 0.61, "hole_frohlich_coupling": 0.847, "hole_polaron_binding_meV": 13, "hole_polaron_mass_m_e": 0.23, "mean_longitudinal_polar_phonon_meV": 15}, "structure": {"cell": {"a": 4.336, "c": 24.289}, "sites": [["Tl", "3a", 0, 0, 0], ["Lu", "3b", 0, 0, 0.5], ["Te", "6c", 0, 0, 0.2369]], "relaxed_in": "r²SCAN+rVV10", "starting_structure": "a calculated one from the Materials Project"}, "ground_state": {"method": "r²SCAN+rVV10", "program": "dft", "energy_above_hull_meV_per_atom": 0, "magnetic_order": "none"}, "notes_on_the_results": {"notes": ["ε∞ is 9.05 and ε₀ is 20.5, and 1/ε∞ − 1/ε₀, as a mean over directions, is 0.0617. The longitudinal polar modes that screen most lie between 9 and 20 meV.", "Electrons, at a point near k = (0, 0.44, 1.39): the conductivity mass is 0.43, and α uses ⟨√m⟩² = 0.55. Summed over the polar modes, α is 1.38, and with a mean phonon of 15 meV the length √(ħ/2mω) is 21.3 Å. The polaron is bound by 21.6 meV, and its mass is 0.61. With the band's anisotropy, the coupling is taken to add to the polaron's mass as α = 1.78 would in a round band. By direction and band, the masses run from about 0.20 to 1.6 or more, so one mass stands for them only roughly.", "Holes, at the zone-boundary point k = (0, 0, 1.5): the conductivity mass is 0.20, and α uses ⟨√m⟩² = 0.21. Summed over the polar modes, α is 0.85, and with a mean phonon of 15 meV the length √(ħ/2mω) is 34.4 Å. The polaron is bound by 13.3 meV, and its mass is 0.23.", "With so narrow a calculated gap, ε∞ and a light band's mass can be far off, and the polarons' values with them."]}, "run_times": {"this_property": ["r²SCAN+rVV10 finite-difference Γ-point phonons with their ground state (4 atoms, 108 k-points): 12 s on 16 vCPUs (AMD EPYC).", "r²SCAN DFPT permittivity and Born charges with their ground state (4 atoms, 108 k-points, 500-point k-mesh for the density and further k-points of its own for the field's response): 81 s on 4 vCPUs (Intel Xeon Platinum 8488C).", "r²SCAN+rVV10 single point with band energies, 3 runs (4 atoms, 196 k-points): from 6 s (bands at 1 k-point) to 11 s (bands at 197 k-points) on 4 vCPUs (AMD EPYC), summing to 26 s.", "Together these used 10 vCPU-minutes."]}}